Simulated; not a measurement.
{"material": "Cu₃Se₂ on β-Ga₂O₃(001)", "family": "contacts to zinc oxide and gallium oxide", "design": {"semiconductor": "beta-Ga2O3", "face": "(001)", "contact": "Cu3Se2"}, "name": "Cu₃Se₂ on β-Ga₂O₃(001)", "semiconductor": "beta-Ga2O3", "semiconductor_face": "(001)", "contact": "Cu3Se2", "contact_structure": "relaxed from COD 9009856", "contact_space_group": "P-42_1m", "spin": "none, so any magnetic order is left out", "terminating_element": null, "segregated_element": null, "method": "Periodic cells of alternating semiconductor and contact, each with two interfaces and its own orientation of the contact, which takes the strain. The learned potential PET-MAD chose each cell's endings and arrangement. The DFT code then relaxed all but the semiconductor's middle in r²SCAN (PAW, 480 eV). A barrier joins r²SCAN's Fermi level to the bulk's HSE06 band edges through the electrostatic potential in that middle. It and the interface energy are means of the cell's two interfaces. The interface energy is against the bulk semiconductor and the strained contact, whose strain energy is the learned potential's, at the chemical potentials given, which are in the middle of any range that is left free, and against the pure element for any added atoms. That with no reservoir has each cell at the potentials that favour it least, of those that the two crystals allow. A relaxation has settled once its forces are under 0.12 eV/Å and the next step promises under 0.03 eV, or once they are under 0.35 eV/Å and two steps have gained under 0.03 eV.", "check_against_measurements": {"summary": "This method failed its comparison with measurements on such contacts. Against published electron barriers of 28 contacts on ZnO and β-Ga₂O₃, it was 0.57 eV off (root mean square), and 0.28 eV too low on average. The difference between two contacts was 0.75 eV off, which is worse than the 0.25 eV of predicting none, as it makes barriers vary with the metal far more than measured ones do. Compounds and interface energies are unchecked. That comparison came before the search was made to favour stoichiometric faces, and a rerun of most of its cases was still worse than predicting none. The calculated gaps of ZnO and β-Ga₂O₃ are only 2.50 and 4.19 eV, against a measured 3.35 (as quoted in Allen's thesis, University of Canterbury, 2008) and 4.88 (as quoted by Mock et al., Physical Review B 96, 245205, 2017), so hole barriers are probably too low. So these values are this method's, and aren't known to be a real contact's.", "properties": {}}, "notes": ["every interface is clean and at 0 K; the search lets the outer 3 to 4 Å of each crystal mix, which for a reactive metal can take up most or all of the contact, as that may be only 11 Å thick", "the search is short and can miss the lowest arrangement, and the barriers have no image lowering or band bending", "the k-mesh is shifted to leave out the zone's centre, so states at a band's very edge aren't sampled; a negative barrier means that the Fermi level lies in the band, and its size is rough", "in choosing the cells, any more or less O than a stoichiometric face has was priced at whichever end of the semiconductor's range of chemical potentials favours it least"], "caution": "Some of these results are doubtful; see the notes after them.", "electron_barrier_eV": 1.1, "hole_barrier_eV": 3.09, "hse06_band_gap_eV": 4.19, "interface_energy_J_per_m2": 1.52, "interface_energy_with_no_reservoir_J_per_m2": 1.58, "values_are": "means over the cells", "cells_without_a_result": 0, "barrier_standard_error_eV": 0.16, "barrier_standard_error_is": "from the 0.27 eV by which such a contact's cells usually scatter", "chemical_potentials_against_the_elements_eV": {"Ga": -2.61, "O": -1.74, "Cu": -0.16, "Se": -0.24}, "cells": [{"contact_face": "(100)", "contact_strains_percent": [5.3, -3.1], "area_angstrom2": 55.9, "formula": "Cu30Ga48O72Se22", "electron_barrier_eV": 1.39, "hole_barrier_eV": 2.8, "interface_energy_J_per_m2": 1.49, "k_mesh": [4, 4, 1], "largest_force_eV_per_angstrom": 0.09, "relaxation_settled": true, "thickest_mixed_layer_angstrom": 0.0, "contact_atoms": 52, "contact_atoms_over_3.6_angstrom_from_the_semiconductors": 41, "structure_from_the_learned_potential": {"lattice_angstrom": [[4.557, 6.128, 0.0], [-4.557, 6.128, 0.0], [1.468, -1.049, 39.546]], "species": ["Se", "Se", "Se", "Se", "Cu", "Cu", "Cu", "Cu", "Cu", "Cu", "Se", "Se", "Se", "O", "O", "O", "Ga", "Ga", "Ga", "O", "O", "Ga", "O", "Ga", "Ga", "O", "O", "O", "O", "O", "O", "Ga", "Ga", "Ga", "O", "O", "O", "Ga", "Ga", "Ga", "O", "O", "O", "O", "O", "O", "Ga", "Ga", "Ga", "O", "O", "O", "Ga", "Ga", "Ga", "O", "O", "O", "O", "O", "O", "Ga", "Ga", "Ga", "O", "O", "O", "Ga", "Ga", "Ga", "O", "O", "O", "O", "O", "O", "Ga", "Ga", "Ga", "O", "O", "O", "Ga", "Ga", "Ga", "O", "O", "O", "O", "O", "O", "Ga", "Ga", "Ga", "O", "O", "O", "Ga", "Ga", "Ga", "O", "O", "O", "O", "O", "O", "Ga", "Ga", "Ga", "O", "O", "O", "Ga", "Ga", "Ga", "O", "O", "O", "O", "O", "O", "Ga", "Ga", "O", "O", "Ga", "O", "Ga", "Ga", "Ga", "O", "O", "O", "Se", "Se", "Se", "Cu", "Cu", "Cu", "Cu", "Cu", "Cu", "Se", "Se", "Se", "Se", "Cu", "Cu", "Cu", "Cu", "Cu", "Cu", "Se", "Se", "Se", "Se", "Cu", "Cu", "Cu", "Cu", "Cu", "Cu", "Se", "Se", "Se", "Se", "Cu", "Cu", "Cu", "Cu", "Cu", "Cu"], "cartesian_positions_angstrom": [[-1.351, 3.599, -15.243], [-1.326, 9.805, -15.178], [0.696, 6.768, -14.959], [-3.743, 6.598, -14.936], [0.834, 4.462, -14.58], [0.949, 10.348, -14.518], [-2.757, 8.436, -13.804], [1.942, 8.207, -13.44], [0.611, 6.093, -12.574], [-3.517, 6.361, -12.556], [3.131, 6.412, -12.413], [0.594, 3.658, -12.313], [1.401, 10.054, -12.062], [0.052, 6.326, -10.745], [-3.092, 6.493, -10.704], [3.052, 6.171, -10.609], [-1.569, 3.352, -10.144], [1.486, 3.324, -10.118], [0.092, 9.46, -10.076], [-1.478, 8.562, -10.04], [-0.075, 2.384, -9.756], [-1.5, 6.593, -9.683], [1.559, 8.419, -9.67], [1.456, 6.54, -9.47], [0.046, 0.486, -9.433], [-1.54, 4.735, -8.902], [1.516, 4.667, -8.831], [0.028, 10.824, -8.827], [-0.027, 6.74, -8.111], [-3.027, 6.771, -8.1], [3.047, 6.713, -8.09], [-3.029, 4.874, -7.413], [-0.016, 4.858, -7.416], [3.044, 4.852, -7.392], [-1.512, 9.066, -7.151], [-0.01, 2.953, -7.086], [1.521, 9.086, -7.062], [3.034, 8.072, -6.796], [0.003, 8.074, -6.798], [-3.038, 8.093, -6.789], [-1.52, 5.221, -6.267], [0.005, 11.347, -6.259], [1.513, 5.208, -6.266], [3.038, 7.601, -5.026], [-0.004, 7.607, -5.03], [-3.035, 7.616, -5.027], [-1.519, 4.751, -4.484], [0.0, 10.878, -4.484], [1.519, 4.751, -4.484], [-1.519, 9.885, -4.196], [0.0, 3.757, -4.196], [1.519, 9.885, -4.196], [-1.519, 7.976, -3.866], [0.0, 1.848, -3.866], [1.519, 7.976, -3.866], [-1.519, 6.085, -3.178], [0.0, 12.213, -3.178], [1.519, 6.085, -3.178], [3.038, 8.141, -2.462], [0.0, 8.141, -2.462], [-3.038, 8.141, -2.462], [3.038, 6.251, -1.775], [0.0, 6.251, -1.775], [-3.038, 6.251, -1.775], [3.038, 4.341, -1.445], [0.0, 4.341, -1.445], [-3.038, 4.341, -1.445], [-1.519, 3.348, -1.156], [0.0, 9.476, -1.156], [1.519, 3.348, -1.156], [-1.519, 6.604, -0.616], [0.0, 0.476, -0.616], [1.519, 6.604, -0.616], [-1.519, 2.88, 0.616], [0.0, 9.008, 0.616], [1.519, 2.88, 0.616], [-1.519, 6.136, 1.156], [0.0, 0.008, 1.156], [1.519, 6.136, 1.156], [3.038, 5.143, 1.445], [0.0, 5.143, 1.445], [-3.038, 5.143, 1.445], [-1.519, 9.361, 1.775], [0.0, 3.233, 1.775], [1.519, 9.361, 1.775], [-1.519, 7.471, 2.462], [0.0, 1.343, 2.462], [1.519, 7.471, 2.462], [-1.519, 3.399, 3.178], [0.0, 9.527, 3.178], [1.519, 3.399, 3.178], [3.038, 7.636, 3.866], [0.0, 7.636, 3.866], [-3.038, 7.636, 3.866], [3.038, 5.727, 4.196], [0.0, 5.727, 4.196], [-3.038, 5.727, 4.196], [-1.519, 4.734, 4.484], [0.0, 10.861, 4.484], [1.519, 4.734, 4.484], [-1.516, 8.002, 5.031], [0.0, 1.883, 5.025], [1.516, 8.001, 5.032], [-1.523, 4.268, 6.261], [0.0, 10.397, 6.27], [1.524, 4.268, 6.261], [-1.518, 7.531, 6.797], [0.002, 1.409, 6.792], [1.521, 7.53, 6.8], [3.045, 6.525, 7.075], [-3.041, 6.525, 7.076], [0.001, 6.542, 7.145], [0.001, 4.626, 7.391], [-3.047, 4.615, 7.41], [3.047, 4.615, 7.412], [-0.001, 2.762, 8.088], [1.5, 8.867, 8.107], [-1.5, 8.865, 8.106], [1.525, 4.794, 8.827], [-1.526, 4.792, 8.831], [0.0, 10.888, 8.918], [-1.585, 2.905, 9.455], [1.58, 2.908, 9.45], [-3.065, 7.143, 9.712], [3.062, 7.142, 9.708], [0.001, 9.029, 9.711], [0.005, 7.067, 10.0], [-1.563, 6.153, 10.086], [1.571, 6.138, 10.106], [-0.002, 0.052, 10.104], [-0.0, 3.256, 10.623], [1.574, 9.229, 10.748], [-1.578, 9.227, 10.74], [-2.306, 5.601, 12.316], [2.259, 5.577, 12.332], [-0.018, 2.629, 12.333], [-0.04, 0.171, 12.52], [2.131, 9.234, 12.593], [-2.11, 9.299, 12.581], [1.243, 7.095, 13.749], [-1.434, 7.182, 13.85], [-2.336, 5.084, 14.885], [-2.287, 9.093, 14.927], [2.265, 8.842, 14.968], [0.04, 12.036, 15.08], [-0.017, 5.699, 15.257], [0.091, 2.092, 15.72], [-0.031, 8.202, 15.716], [-1.07, 4.138, 16.865], [-1.07, 10.426, 16.555], [0.037, 0.241, 17.52], [0.031, 6.404, 17.574], [0.155, 2.561, 18.162], [0.094, 8.757, 18.089], [-2.305, 5.655, 18.324], [2.28, 5.67, 18.268], [2.382, 3.316, 18.838], [-2.249, 3.272, 18.907], [3.477, 7.242, 19.769], [-1.076, 7.281, 19.765], [-2.187, 5.101, 20.698], [2.363, 5.106, 20.663], [-2.279, 8.875, 21.248], [2.262, 8.844, 21.247], [0.125, 11.903, 21.424], [0.117, 5.81, 21.405], [0.038, 1.996, 21.954], [0.02, 8.18, 21.983], [-1.056, 4.168, 22.841], [-1.097, 10.357, 22.888], [0.038, 0.189, 23.837], [-0.034, 6.371, 23.781]]}, "structure_relaxed_in_r2scan": {"lattice_angstrom": [[4.557, 6.128, 0.0], [-4.557, 6.128, 0.0], [1.464, -1.048, 39.49]], "species": ["Se", "Se", "Se", "Se", "Cu", "Cu", "Cu", "Cu", "Cu", "Cu", "Se", "Se", "Se", "O", "O", "O", "Ga", "Ga", "Ga", "O", "O", "Ga", "O", "Ga", "Ga", "O", "O", "O", "O", "O", "O", "Ga", "Ga", "Ga", "O", "O", "O", "Ga", "Ga", "Ga", "O", "O", "O", "O", "O", "O", "Ga", "Ga", "Ga", "O", "O", "O", "Ga", "Ga", "Ga", "O", "O", "O", "O", "O", "O", "Ga", "Ga", "Ga", "O", "O", "O", "Ga", "Ga", "Ga", "O", "O", "O", "O", "O", "O", "Ga", "Ga", "Ga", "O", "O", "O", "Ga", "Ga", "Ga", "O", "O", "O", "O", "O", "O", "Ga", "Ga", "Ga", "O", "O", "O", "Ga", "Ga", "Ga", "O", "O", "O", "O", "O", "O", "Ga", "Ga", "Ga", "O", "O", "O", "Ga", "Ga", "Ga", "O", "O", "O", "O", "O", "O", "Ga", "Ga", "O", "O", "Ga", "O", "Ga", "Ga", "Ga", "O", "O", "O", "Se", "Se", "Se", "Cu", "Cu", "Cu", "Cu", "Cu", "Cu", "Se", "Se", "Se", "Se", "Cu", "Cu", "Cu", "Cu", "Cu", "Cu", "Se", "Se", "Se", "Se", "Cu", "Cu", "Cu", "Cu", "Cu", "Cu", "Se", "Se", "Se", "Se", "Cu", "Cu", "Cu", "Cu", "Cu", "Cu"], "cartesian_positions_angstrom": [[-1.335, 3.603, -15.242], [-1.323, 9.842, -15.206], [0.667, 6.811, -14.958], [-3.749, 6.631, -14.944], [0.849, 4.491, -14.611], [0.957, 10.38, -14.477], [-2.698, 8.446, -13.805], [1.994, 8.194, -13.448], [0.582, 6.117, -12.578], [-3.494, 6.375, -12.551], [3.138, 6.367, -12.433], [0.63, 3.656, -12.336], [1.432, 10.034, -12.06], [0.043, 6.312, -10.73], [-3.097, 6.486, -10.691], [3.053, 6.207, -10.604], [-1.574, 3.35, -10.131], [1.482, 3.337, -10.132], [0.087, 9.467, -10.095], [-1.484, 8.566, -10.006], [-0.072, 2.395, -9.739], [-1.506, 6.599, -9.68], [1.546, 8.427, -9.641], [1.459, 6.547, -9.482], [0.037, 0.495, -9.442], [-1.54, 4.736, -8.878], [1.514, 4.672, -8.82], [0.026, 10.824, -8.818], [-0.026, 6.743, -8.103], [-3.034, 6.776, -8.093], [3.047, 6.719, -8.08], [-3.03, 4.884, -7.419], [-0.017, 4.87, -7.42], [3.042, 4.859, -7.403], [-1.514, 9.077, -7.127], [-0.011, 2.967, -7.062], [1.521, 9.098, -7.04], [3.032, 8.082, -6.799], [0.004, 8.083, -6.805], [-3.041, 8.103, -6.794], [-1.522, 5.222, -6.258], [0.004, 11.344, -6.253], [1.513, 5.208, -6.259], [3.039, 7.615, -5.021], [-0.004, 7.622, -5.025], [-3.036, 7.63, -5.022], [-1.519, 4.751, -4.484], [0.0, 10.878, -4.484], [1.519, 4.751, -4.484], [-1.519, 9.885, -4.196], [0.0, 3.757, -4.196], [1.519, 9.885, -4.196], [-1.519, 7.976, -3.866], [0.0, 1.848, -3.866], [1.519, 7.976, -3.866], [-1.519, 6.085, -3.178], [0.0, 12.213, -3.178], [1.519, 6.085, -3.178], [3.038, 8.141, -2.462], [0.0, 8.141, -2.462], [-3.038, 8.141, -2.462], [3.038, 6.251, -1.775], [0.0, 6.251, -1.775], [-3.038, 6.251, -1.775], [3.038, 4.341, -1.445], [0.0, 4.341, -1.445], [-3.038, 4.341, -1.445], [-1.519, 3.348, -1.156], [0.0, 9.476, -1.156], [1.519, 3.348, -1.156], [-1.519, 6.604, -0.616], [0.0, 0.476, -0.616], [1.519, 6.604, -0.616], [-1.519, 2.88, 0.616], [0.0, 9.008, 0.616], [1.519, 2.88, 0.616], [-1.519, 6.136, 1.156], [0.0, 0.008, 1.156], [1.519, 6.136, 1.156], [3.038, 5.143, 1.445], [0.0, 5.143, 1.445], [-3.038, 5.143, 1.445], [-1.519, 9.361, 1.775], [0.0, 3.233, 1.775], [1.519, 9.361, 1.775], [-1.519, 7.471, 2.462], [0.0, 1.343, 2.462], [1.519, 7.471, 2.462], [-1.519, 3.399, 3.178], [0.0, 9.527, 3.178], [1.519, 3.399, 3.178], [3.038, 7.636, 3.866], [0.0, 7.636, 3.866], [-3.038, 7.636, 3.866], [3.038, 5.727, 4.196], [0.0, 5.727, 4.196], [-3.038, 5.727, 4.196], [-1.519, 4.734, 4.484], [0.0, 10.861, 4.484], [1.519, 4.734, 4.484], [-1.516, 7.988, 5.024], [0.0, 1.868, 5.02], [1.516, 7.986, 5.027], [-1.524, 4.271, 6.255], [0.001, 10.398, 6.264], [1.526, 4.271, 6.255], [-1.52, 7.524, 6.801], [0.001, 1.399, 6.796], [1.522, 7.523, 6.805], [3.044, 6.516, 7.056], [-3.042, 6.516, 7.055], [0.0, 6.535, 7.122], [0.002, 4.621, 7.399], [-3.047, 4.609, 7.422], [3.049, 4.609, 7.423], [0.001, 2.758, 8.078], [1.506, 8.862, 8.103], [-1.502, 8.86, 8.098], [1.528, 4.794, 8.818], [-1.521, 4.794, 8.818], [0.002, 10.89, 8.901], [-1.57, 2.901, 9.467], [1.572, 2.901, 9.457], [-3.059, 7.136, 9.693], [3.063, 7.135, 9.696], [0.009, 9.023, 9.7], [0.012, 7.061, 9.979], [-1.561, 6.15, 10.098], [1.58, 6.13, 10.123], [0.002, 0.044, 10.128], [0.005, 3.241, 10.619], [1.576, 9.244, 10.733], [-1.57, 9.23, 10.719], [-2.316, 5.614, 12.327], [2.264, 5.575, 12.353], [-0.02, 2.649, 12.366], [-0.045, 0.176, 12.547], [2.089, 9.218, 12.59], [-2.06, 9.276, 12.561], [1.175, 7.112, 13.715], [-1.433, 7.159, 13.878], [-2.33, 5.032, 14.91], [-2.285, 9.098, 14.899], [2.258, 8.811, 14.961], [0.081, 12.061, 15.085], [-0.006, 5.66, 15.273], [0.075, 2.14, 15.702], [-0.038, 8.137, 15.703], [-1.069, 4.135, 16.89], [-1.071, 10.432, 16.522], [0.02, 0.246, 17.499], [0.012, 6.392, 17.602], [0.181, 2.559, 18.154], [0.105, 8.764, 18.04], [-2.318, 5.648, 18.33], [2.268, 5.684, 18.258], [2.416, 3.322, 18.786], [-2.23, 3.256, 18.896], [3.504, 7.234, 19.748], [-1.066, 7.278, 19.74], [-2.188, 5.078, 20.688], [2.359, 5.112, 20.633], [-2.283, 8.877, 21.198], [2.254, 8.804, 21.214], [0.141, 11.903, 21.396], [0.106, 5.784, 21.382], [0.054, 1.995, 21.915], [0.017, 8.177, 21.909], [-1.098, 4.153, 22.806], [-1.112, 10.371, 22.812], [-0.007, 0.187, 23.818], [-0.085, 6.394, 23.724]]}}, {"contact_face": "(001)", "contact_strains_percent": [-3.1, -4.0], "area_angstrom2": 74.5, "formula": "Cu30Ga64O96Se24", "electron_barrier_eV": 0.97, "hole_barrier_eV": 3.22, "interface_energy_J_per_m2": 1.55, "rough_electron_barriers_at_the_semiconductors_upper_and_lower_faces_from_the_field_in_its_middle_eV": [1.35, 0.59], "k_mesh": [4, 2, 1], "largest_force_eV_per_angstrom": 0.078, "relaxation_settled": true, "thickest_mixed_layer_angstrom": 0.0, "contact_atoms": 54, "contact_atoms_over_3.6_angstrom_from_the_semiconductors": 38, "structure_from_the_learned_potential": {"lattice_angstrom": [[-6.077, 0.0, 0.0], [0.0, -12.256, 0.0], [-1.306, 2.845, 36.279]], "species": ["Cu", "Cu", "Cu", "Se", "Se", "Se", "Se", "Cu", "Cu", "Se", "Se", "Cu", "Se", "Se", "O", "O", "O", "O", "Ga", "Ga", "Ga", "O", "Ga", "O", "O", "O", "Ga", "Ga", "Ga", "Ga", "O", "O", "O", "O", "O", "O", "O", "O", "Ga", "Ga", "Ga", "Ga", "O", "O", "O", "O", "Ga", "Ga", "Ga", "Ga", "O", "O", "O", "O", "O", "O", "O", "O", "Ga", "Ga", "Ga", "Ga", "O", "O", "O", "O", "Ga", "Ga", "Ga", "Ga", "O", "O", "O", "O", "O", "O", "O", "O", "Ga", "Ga", "Ga", "Ga", "O", "O", "O", "O", "Ga", "Ga", "Ga", "Ga", "O", "O", "O", "O", "O", "O", "O", "O", "Ga", "Ga", "Ga", "Ga", "O", "O", "O", "O", "Ga", "Ga", "Ga", "Ga", "O", "O", "O", "O", "O", "O", "O", "O", "Ga", "Ga", "Ga", "Ga", "O", "O", "O", "O", "Ga", "Ga", "Ga", "Ga", "O", "O", "O", "O", "O", "O", "O", "O", "Ga", "Ga", "Ga", "Ga", "O", "O", "O", "O", "Ga", "Ga", "Ga", "Ga", "O", "O", "O", "O", "O", "O", "O", "O", "Ga", "Ga", "O", "Ga", "Ga", "O", "O", "Ga", "O", "Ga", "Ga", "Ga", "O", "O", "O", "O", "Se", "Cu", "Se", "Cu", "Se", "Cu", "Se", "Cu", "Cu", "Cu", "Se", "Se", "Se", "Se", "Cu", "Cu", "Cu", "Cu", "Cu", "Cu", "Cu", "Cu", "Cu", "Cu", "Se", "Se", "Se", "Se", "Se", "Se", "Se", "Se", "Cu", "Cu", "Cu", "Cu", "Cu", "Cu", "Cu", "Cu"], "cartesian_positions_angstrom": [[-3.792, -4.9, -15.06], [-2.404, -9.4, -14.75], [-2.137, -3.204, -14.406], [-1.714, -11.671, -14.464], [-4.576, -2.752, -14.411], [-1.544, -5.592, -14.511], [-4.701, -8.771, -14.369], [-4.121, -11.163, -14.178], [-0.93, -0.168, -12.442], [-4.679, -0.412, -12.435], [-1.658, -8.339, -12.441], [-0.556, -6.121, -12.457], [-1.595, -2.449, -12.14], [-3.759, -7.252, -11.943], [-3.148, -6.033, -10.706], [-4.497, -12.014, -10.694], [-1.424, -11.912, -10.659], [-0.018, -6.002, -10.648], [-0.129, -2.84, -10.173], [-3.0, -2.8, -10.182], [-1.453, -8.963, -10.108], [-4.59, -3.714, -10.125], [-4.459, -8.807, -10.08], [-5.944, -9.821, -9.995], [-3.01, -9.868, -9.846], [-1.579, -3.866, -9.616], [-2.938, -11.799, -9.561], [-6.041, -11.777, -9.508], [-1.506, -5.739, -9.474], [-4.635, -5.602, -9.463], [-6.074, -1.462, -8.904], [-3.028, -1.436, -8.902], [-1.533, -7.59, -8.84], [-4.564, -7.532, -8.768], [-4.554, -11.641, -8.158], [-3.076, -5.514, -8.13], [-1.496, -11.632, -8.089], [-6.072, -5.508, -8.068], [-4.547, -1.285, -7.459], [-1.508, -1.27, -7.42], [-3.06, -7.405, -7.391], [-6.073, -7.408, -7.379], [-4.547, -3.208, -7.212], [-0.006, -9.329, -7.151], [-3.053, -9.321, -7.11], [-1.516, -3.16, -7.045], [-4.566, -10.331, -6.808], [-3.028, -4.175, -6.805], [-1.531, -10.304, -6.781], [0.004, -4.15, -6.777], [-4.564, -7.034, -6.246], [-3.045, -0.924, -6.286], [-1.529, -7.046, -6.272], [0.023, -0.935, -6.286], [-4.561, -10.779, -5.04], [-3.042, -4.649, -5.042], [-1.519, -10.781, -5.026], [0.005, -4.648, -5.028], [-4.557, -7.505, -4.484], [-3.038, -1.377, -4.484], [-1.519, -7.505, -4.484], [0.0, -1.377, -4.484], [-4.557, -2.371, -4.196], [-3.038, -8.498, -4.196], [-1.519, -2.371, -4.196], [0.0, -8.498, -4.196], [-4.557, -4.28, -3.866], [-3.038, -10.408, -3.866], [-1.519, -4.28, -3.866], [0.0, -10.408, -3.866], [-4.557, -6.171, -3.178], [-3.038, -0.043, -3.178], [-1.519, -6.171, -3.178], [0.0, -0.043, -3.178], [-4.557, -10.242, -2.462], [-3.038, -4.115, -2.462], [-1.519, -10.242, -2.462], [0.0, -4.115, -2.462], [-4.557, -12.133, -1.775], [-3.038, -6.005, -1.775], [-1.519, -12.133, -1.775], [0.0, -6.005, -1.775], [-4.557, -1.787, -1.445], [-3.038, -7.915, -1.445], [-1.519, -1.787, -1.445], [0.0, -7.915, -1.445], [-4.557, -8.908, -1.156], [-3.038, -2.78, -1.156], [-1.519, -8.908, -1.156], [0.0, -2.78, -1.156], [-4.557, -5.652, -0.616], [-3.038, -11.78, -0.616], [-1.519, -5.652, -0.616], [0.0, -11.78, -0.616], [-4.557, -9.376, 0.616], [-3.038, -3.248, 0.616], [-1.519, -9.376, 0.616], [0.0, -3.248, 0.616], [-4.557, -6.119, 1.156], [-3.038, -12.247, 1.156], [-1.519, -6.119, 1.156], [0.0, -12.247, 1.156], [-4.557, -0.985, 1.445], [-3.038, -7.113, 1.445], [-1.519, -0.985, 1.445], [0.0, -7.113, 1.445], [-4.557, -2.894, 1.775], [-3.038, -9.022, 1.775], [-1.519, -2.894, 1.775], [0.0, -9.022, 1.775], [-4.557, -4.785, 2.462], [-3.038, -10.913, 2.462], [-1.519, -4.785, 2.462], [0.0, -10.913, 2.462], [-4.557, -8.857, 3.178], [-3.038, -2.729, 3.178], [-1.519, -8.857, 3.178], [0.0, -2.729, 3.178], [-4.557, -10.747, 3.866], [-3.038, -4.619, 3.866], [-1.519, -10.747, 3.866], [0.0, -4.619, 3.866], [-4.557, -0.401, 4.196], [-3.038, -6.529, 4.196], [-1.519, -0.401, 4.196], [0.0, -6.529, 4.196], [-4.557, -7.522, 4.484], [-3.038, -1.394, 4.484], [-1.519, -7.522, 4.484], [0.0, -1.394, 4.484], [-4.55, -4.24, 5.022], [-3.037, -10.382, 5.035], [-1.526, -4.24, 5.024], [0.0, -10.384, 5.022], [-4.542, -7.999, 6.262], [-3.036, -1.842, 6.259], [-1.536, -7.997, 6.261], [-0.002, -1.833, 6.283], [-6.073, -10.885, 6.774], [-3.034, -10.848, 6.803], [-4.561, -4.708, 6.793], [-1.516, -4.711, 6.794], [0.0, -5.744, 6.953], [-4.546, -11.844, 7.129], [-1.522, -11.843, 7.138], [-3.039, -5.693, 7.171], [-0.003, -7.621, 7.38], [-3.037, -7.61, 7.418], [-4.544, -1.511, 7.424], [-1.531, -1.508, 7.426], [-6.08, -9.533, 8.058], [-4.537, -3.377, 8.094], [-1.546, -3.384, 8.104], [-3.036, -9.515, 8.133], [-4.567, -7.463, 8.822], [-1.514, -7.467, 8.834], [-3.035, -1.378, 8.836], [-6.074, -1.285, 8.907], [-4.584, -9.366, 9.441], [-1.48, -9.358, 9.489], [-0.005, -5.115, 9.482], [-6.07, -3.208, 9.499], [-3.012, -3.271, 9.613], [-4.51, -11.258, 9.88], [-1.599, -11.257, 9.909], [-4.654, -6.094, 10.086], [-3.042, -5.249, 10.13], [-1.432, -6.105, 10.115], [-3.059, -0.077, 10.126], [-0.013, -12.142, 10.163], [-6.052, -9.152, 10.608], [-3.039, -8.91, 10.648], [-4.577, -3.078, 10.679], [-1.459, -3.026, 10.712], [-0.084, -6.313, 12.135], [-1.015, -1.931, 12.193], [-3.156, -1.07, 12.353], [-5.718, -8.736, 12.423], [-3.273, -9.083, 12.458], [-4.837, -2.842, 12.502], [-0.042, -12.075, 12.644], [-3.881, -11.283, 13.213], [-1.388, -10.276, 13.533], [-1.69, -7.645, 13.504], [-5.995, -2.939, 14.549], [-5.739, -8.785, 14.805], [-2.826, -5.907, 14.76], [-2.63, -11.675, 15.24], [-0.77, -4.975, 15.366], [-1.338, -7.445, 16.07], [-1.352, -1.382, 15.992], [-4.419, -4.381, 15.899], [-4.475, -10.463, 16.216], [-1.044, -10.138, 16.224], [-5.336, -8.362, 17.362], [-5.301, -2.241, 16.933], [-3.469, -6.515, 17.06], [-3.561, -0.472, 17.324], [-5.811, -5.992, 17.312], [-5.918, -12.097, 17.311], [-2.909, -8.898, 17.383], [-2.956, -2.812, 17.125], [-5.995, -9.032, 19.578], [-5.999, -2.953, 19.211], [-2.839, -5.818, 19.334], [-2.82, -11.952, 19.481], [-0.477, -5.299, 19.51], [-0.424, -11.441, 19.56], [-2.279, -9.598, 19.592], [-2.309, -3.436, 19.376], [-1.419, -7.398, 20.642], [-1.335, -1.324, 20.533], [-4.427, -4.367, 20.547], [-4.429, -10.521, 20.727]]}, "structure_relaxed_in_r2scan": {"lattice_angstrom": [[-6.077, 0.0, 0.0], [0.0, -12.256, 0.0], [-1.296, 2.837, 36.293]], "species": ["Cu", "Cu", "Cu", "Se", "Se", "Se", "Se", "Cu", "Cu", "Se", "Se", "Cu", "Se", "Se", "O", "O", "O", "O", "Ga", "Ga", "Ga", "O", "Ga", "O", "O", "O", "Ga", "Ga", "Ga", "Ga", "O", "O", "O", "O", "O", "O", "O", "O", "Ga", "Ga", "Ga", "Ga", "O", "O", "O", "O", "Ga", "Ga", "Ga", "Ga", "O", "O", "O", "O", "O", "O", "O", "O", "Ga", "Ga", "Ga", "Ga", "O", "O", "O", "O", "Ga", "Ga", "Ga", "Ga", "O", "O", "O", "O", "O", "O", "O", "O", "Ga", "Ga", "Ga", "Ga", "O", "O", "O", "O", "Ga", "Ga", "Ga", "Ga", "O", "O", "O", "O", "O", "O", "O", "O", "Ga", "Ga", "Ga", "Ga", "O", "O", "O", "O", "Ga", "Ga", "Ga", "Ga", "O", "O", "O", "O", "O", "O", "O", "O", "Ga", "Ga", "Ga", "Ga", "O", "O", "O", "O", "Ga", "Ga", "Ga", "Ga", "O", "O", "O", "O", "O", "O", "O", "O", "Ga", "Ga", "Ga", "Ga", "O", "O", "O", "O", "Ga", "Ga", "Ga", "Ga", "O", "O", "O", "O", "O", "O", "O", "O", "Ga", "Ga", "O", "Ga", "Ga", "O", "O", "Ga", "O", "Ga", "Ga", "Ga", "O", "O", "O", "O", "Se", "Cu", "Se", "Cu", "Se", "Cu", "Se", "Cu", "Cu", "Cu", "Se", "Se", "Se", "Se", "Cu", "Cu", "Cu", "Cu", "Cu", "Cu", "Cu", "Cu", "Cu", "Cu", "Se", "Se", "Se", "Se", "Se", "Se", "Se", "Se", "Cu", "Cu", "Cu", "Cu", "Cu", "Cu", "Cu", "Cu"], "cartesian_positions_angstrom": [[-3.764, -4.888, -15.105], [-2.393, -9.376, -14.755], [-2.128, -3.196, -14.423], [-1.744, -11.657, -14.431], [-4.588, -2.771, -14.393], [-1.519, -5.593, -14.534], [-4.704, -8.753, -14.382], [-4.161, -11.148, -14.24], [-0.872, -0.186, -12.448], [-4.612, -0.384, -12.42], [-1.67, -8.322, -12.443], [-0.578, -6.085, -12.448], [-1.556, -2.465, -12.151], [-3.778, -7.221, -11.958], [-3.143, -6.03, -10.684], [-4.491, -11.99, -10.665], [-1.424, -11.911, -10.648], [-0.022, -5.986, -10.636], [-0.119, -2.837, -10.184], [-2.98, -2.789, -10.197], [-1.464, -8.948, -10.116], [-4.574, -3.704, -10.089], [-4.465, -8.806, -10.087], [-5.958, -9.808, -9.97], [-3.014, -9.854, -9.811], [-1.571, -3.858, -9.595], [-2.931, -11.791, -9.565], [-6.039, -11.768, -9.516], [-1.51, -5.726, -9.468], [-4.632, -5.59, -9.464], [-6.071, -1.461, -8.888], [-3.02, -1.433, -8.884], [-1.532, -7.581, -8.822], [-4.565, -7.529, -8.764], [-4.56, -11.634, -8.138], [-3.075, -5.507, -8.114], [-1.499, -11.624, -8.076], [-6.066, -5.501, -8.059], [-4.546, -1.273, -7.466], [-1.508, -1.26, -7.429], [-3.059, -7.394, -7.398], [-6.073, -7.398, -7.386], [-4.547, -3.193, -7.177], [-0.007, -9.315, -7.123], [-3.053, -9.306, -7.081], [-1.516, -3.15, -7.027], [-4.566, -10.318, -6.808], [-3.027, -4.161, -6.806], [-1.531, -10.293, -6.781], [0.003, -4.139, -6.78], [-4.563, -7.035, -6.241], [-3.044, -0.925, -6.278], [-1.528, -7.043, -6.263], [0.022, -0.936, -6.278], [-4.561, -10.764, -5.032], [-3.041, -4.633, -5.034], [-1.519, -10.766, -5.019], [0.005, -4.634, -5.022], [-4.557, -7.505, -4.484], [-3.038, -1.377, -4.484], [-1.519, -7.505, -4.484], [0.0, -1.377, -4.484], [-4.557, -2.371, -4.196], [-3.038, -8.498, -4.196], [-1.519, -2.371, -4.196], [0.0, -8.498, -4.196], [-4.557, -4.28, -3.866], [-3.038, -10.408, -3.866], [-1.519, -4.28, -3.866], [0.0, -10.408, -3.866], [-4.557, -6.171, -3.178], [-3.038, -0.043, -3.178], [-1.519, -6.171, -3.178], [0.0, -0.043, -3.178], [-4.557, -10.242, -2.462], [-3.038, -4.115, -2.462], [-1.519, -10.242, -2.462], [0.0, -4.115, -2.462], [-4.557, -12.133, -1.775], [-3.038, -6.005, -1.775], [-1.519, -12.133, -1.775], [0.0, -6.005, -1.775], [-4.557, -1.787, -1.445], [-3.038, -7.915, -1.445], [-1.519, -1.787, -1.445], [0.0, -7.915, -1.445], [-4.557, -8.908, -1.156], [-3.038, -2.78, -1.156], [-1.519, -8.908, -1.156], [0.0, -2.78, -1.156], [-4.557, -5.652, -0.616], [-3.038, -11.78, -0.616], [-1.519, -5.652, -0.616], [0.0, -11.78, -0.616], [-4.557, -9.376, 0.616], [-3.038, -3.248, 0.616], [-1.519, -9.376, 0.616], [0.0, -3.248, 0.616], [-4.557, -6.119, 1.156], [-3.038, -12.247, 1.156], [-1.519, -6.119, 1.156], [0.0, -12.247, 1.156], [-4.557, -0.985, 1.445], [-3.038, -7.113, 1.445], [-1.519, -0.985, 1.445], [0.0, -7.113, 1.445], [-4.557, -2.894, 1.775], [-3.038, -9.022, 1.775], [-1.519, -2.894, 1.775], [0.0, -9.022, 1.775], [-4.557, -4.785, 2.462], [-3.038, -10.913, 2.462], [-1.519, -4.785, 2.462], [0.0, -10.913, 2.462], [-4.557, -8.857, 3.178], [-3.038, -2.729, 3.178], [-1.519, -8.857, 3.178], [0.0, -2.729, 3.178], [-4.557, -10.747, 3.866], [-3.038, -4.619, 3.866], [-1.519, -10.747, 3.866], [0.0, -4.619, 3.866], [-4.557, -0.401, 4.196], [-3.038, -6.529, 4.196], [-1.519, -0.401, 4.196], [0.0, -6.529, 4.196], [-4.557, -7.522, 4.484], [-3.038, -1.394, 4.484], [-1.519, -7.522, 4.484], [0.0, -1.394, 4.484], [-4.552, -4.259, 5.016], [-3.038, -10.398, 5.03], [-1.526, -4.259, 5.018], [-0.0, -10.4, 5.015], [-4.543, -8.004, 6.255], [-3.038, -1.846, 6.252], [-1.539, -8.002, 6.256], [-0.003, -1.838, 6.272], [-6.077, -10.9, 6.773], [-3.037, -10.863, 6.805], [-4.566, -4.727, 6.793], [-1.519, -4.727, 6.796], [-0.004, -5.761, 6.942], [-4.549, -11.858, 7.103], [-1.526, -11.858, 7.114], [-3.042, -5.712, 7.14], [-0.005, -7.637, 7.386], [-3.04, -7.621, 7.427], [-4.546, -1.524, 7.429], [-1.532, -1.525, 7.432], [-6.083, -9.544, 8.046], [-4.54, -3.39, 8.078], [-1.548, -3.394, 8.089], [-3.041, -9.53, 8.137], [-4.566, -7.47, 8.818], [-1.524, -7.482, 8.828], [-3.04, -1.383, 8.825], [-6.07, -1.298, 8.878], [-4.594, -9.378, 9.442], [-1.492, -9.376, 9.487], [-0.01, -5.137, 9.46], [-6.064, -3.236, 9.483], [-3.022, -3.274, 9.627], [-4.527, -11.274, 9.855], [-1.595, -11.274, 9.887], [-4.656, -6.098, 10.102], [-3.035, -5.256, 10.088], [-1.426, -6.119, 10.128], [-3.068, -0.081, 10.131], [-0.019, -12.17, 10.176], [-6.068, -9.154, 10.582], [-3.054, -8.948, 10.673], [-4.594, -3.111, 10.674], [-1.45, -3.027, 10.684], [-0.059, -6.306, 12.141], [-0.927, -1.79, 12.009], [-3.117, -1.08, 12.334], [-5.855, -8.735, 12.403], [-3.315, -9.072, 12.482], [-4.819, -2.798, 12.538], [0.014, -12.0, 12.701], [-3.789, -11.299, 13.217], [-1.411, -10.255, 13.558], [-1.741, -7.649, 13.529], [-5.937, -2.966, 14.605], [-5.731, -8.776, 14.793], [-2.816, -5.895, 14.763], [-2.586, -11.699, 15.267], [-0.747, -4.998, 15.392], [-1.333, -7.453, 16.076], [-1.297, -1.386, 16.018], [-4.408, -4.388, 15.95], [-4.44, -10.477, 16.226], [-1.01, -10.137, 16.21], [-5.332, -8.387, 17.362], [-5.255, -2.218, 16.949], [-3.464, -6.514, 17.064], [-3.51, -0.442, 17.406], [-5.814, -6.006, 17.344], [-5.875, -12.09, 17.367], [-2.903, -8.869, 17.394], [-2.918, -2.792, 17.159], [-6.001, -9.011, 19.586], [-5.986, -2.961, 19.201], [-2.841, -5.801, 19.346], [-2.808, -11.898, 19.538], [-0.476, -5.3, 19.539], [-0.423, -11.399, 19.614], [-2.308, -9.553, 19.606], [-2.287, -3.424, 19.381], [-1.432, -7.391, 20.659], [-1.298, -1.322, 20.526], [-4.414, -4.36, 20.538], [-4.474, -10.493, 20.835]]}}, {"contact_face": "(100)", "contact_strains_percent": [-4.0, -5.6], "area_angstrom2": 74.5, "formula": "Cu46Ga64O96Se30", "electron_barrier_eV": 0.93, "hole_barrier_eV": 3.26, "interface_energy_J_per_m2": 1.51, "rough_electron_barriers_at_the_semiconductors_upper_and_lower_faces_from_the_field_in_its_middle_eV": [1.03, 0.83], "k_mesh": [4, 2, 1], "largest_force_eV_per_angstrom": 0.063, "relaxation_settled": true, "thickest_mixed_layer_angstrom": 0.0, "contact_atoms": 76, "contact_atoms_over_3.6_angstrom_from_the_semiconductors": 55, "structure_from_the_learned_potential": {"lattice_angstrom": [[-6.077, 0.0, 0.0], [0.0, -12.256, 0.0], [2.399, 6.08, 40.556]], "species": ["Cu", "Cu", "Cu", "Se", "Se", "Se", "Se", "Se", "Cu", "Se", "Cu", "Cu", "Cu", "Cu", "O", "O", "O", "O", "O", "O", "Ga", "Ga", "Ga", "Ga", "O", "O", "Ga", "Ga", "Ga", "Ga", "O", "O", "O", "O", "O", "O", "O", "O", "Ga", "Ga", "Ga", "Ga", "O", "O", "O", "O", "Ga", "Ga", "Ga", "Ga", "O", "O", "O", "O", "O", "O", "O", "O", "Ga", "Ga", "Ga", "Ga", "O", "O", "O", "O", "Ga", "Ga", "Ga", "Ga", "O", "O", "O", "O", "O", "O", "O", "O", "Ga", "Ga", "Ga", "Ga", "O", "O", "O", "O", "Ga", "Ga", "Ga", "Ga", "O", "O", "O", "O", "O", "O", "O", "O", "Ga", "Ga", "Ga", "Ga", "O", "O", "O", "O", "Ga", "Ga", "Ga", "Ga", "O", "O", "O", "O", "O", "O", "O", "O", "Ga", "Ga", "Ga", "Ga", "O", "O", "O", "O", "Ga", "Ga", "Ga", "Ga", "O", "O", "O", "O", "O", "O", "O", "O", "Ga", "Ga", "Ga", "Ga", "O", "O", "O", "O", "Ga", "Ga", "Ga", "Ga", "O", "O", "O", "O", "O", "O", "O", "O", "Ga", "Ga", "Ga", "Ga", "O", "Ga", "O", "Ga", "Ga", "O", "Ga", "O", "O", "O", "O", "O", "Cu", "Cu", "Cu", "Cu", "Cu", "Se", "Se", "Se", "Se", "Se", "Se", "Cu", "Cu", "Cu", "Cu", "Cu", "Cu", "Cu", "Cu", "Cu", "Se", "Se", "Se", "Se", "Se", "Se", "Cu", "Cu", "Cu", "Cu", "Cu", "Cu", "Cu", "Cu", "Cu", "Se", "Se", "Se", "Se", "Se", "Se", "Cu", "Cu", "Cu", "Cu", "Cu", "Cu", "Cu", "Cu", "Cu", "Se", "Se", "Se", "Se", "Se", "Se", "Cu", "Cu", "Cu", "Cu", "Cu", "Cu"], "cartesian_positions_angstrom": [[-0.874, -0.741, -14.27], [-0.926, -8.628, -14.294], [-0.789, -4.539, -14.073], [-3.233, -0.232, -13.724], [-3.095, -4.494, -13.636], [-0.097, -10.804, -13.705], [-3.23, -8.729, -13.607], [-5.978, -6.669, -13.55], [-3.76, -2.362, -12.835], [-0.067, -2.577, -12.809], [-3.77, -6.576, -12.67], [-4.364, -10.556, -12.232], [-1.776, -10.264, -12.194], [-1.835, -1.194, -11.911], [-5.224, -9.068, -10.873], [-1.444, -11.874, -10.742], [-3.26, -6.369, -10.673], [-2.162, -9.114, -10.671], [-4.427, -11.773, -10.66], [-0.178, -6.297, -10.547], [-3.111, -2.746, -10.433], [-0.613, -8.126, -10.332], [-3.708, -8.203, -10.306], [-0.113, -2.903, -10.275], [-4.622, -3.84, -10.051], [-1.649, -3.874, -10.018], [-5.974, -11.948, -9.605], [-2.958, -11.945, -9.524], [-4.688, -5.681, -9.486], [-1.637, -5.687, -9.466], [-6.089, -1.515, -9.005], [-3.048, -1.505, -8.886], [-4.493, -7.572, -8.708], [-1.465, -7.55, -8.7], [-1.504, -11.657, -8.175], [-3.062, -5.48, -8.132], [-4.584, -11.681, -8.118], [-6.069, -5.466, -8.078], [-4.53, -1.3, -7.428], [-1.52, -1.31, -7.446], [-3.04, -7.414, -7.374], [-6.083, -7.39, -7.368], [-3.043, -9.371, -7.216], [-0.004, -9.35, -7.208], [-1.505, -3.193, -7.162], [-4.544, -3.182, -7.154], [-1.519, -10.321, -6.833], [-4.569, -10.321, -6.82], [-3.027, -4.166, -6.814], [-6.059, -4.153, -6.781], [-4.564, -7.037, -6.237], [-3.02, -0.924, -6.282], [-1.536, -7.026, -6.234], [0.002, -0.959, -6.307], [-4.559, -10.77, -5.046], [-3.037, -4.625, -5.045], [-1.518, -10.768, -5.054], [0.002, -4.631, -5.027], [-4.557, -7.505, -4.484], [-3.038, -1.377, -4.484], [-1.519, -7.505, -4.484], [0.0, -1.377, -4.484], [-4.557, -2.371, -4.196], [-3.038, -8.498, -4.196], [-1.519, -2.371, -4.196], [0.0, -8.498, -4.196], [-4.557, -4.28, -3.866], [-3.038, -10.408, -3.866], [-1.519, -4.28, -3.866], [0.0, -10.408, -3.866], [-4.557, -6.171, -3.178], [-3.038, -0.043, -3.178], [-1.519, -6.171, -3.178], [0.0, -0.043, -3.178], [-4.557, -10.242, -2.462], [-3.038, -4.115, -2.462], [-1.519, -10.242, -2.462], [0.0, -4.115, -2.462], [-4.557, -12.133, -1.775], [-3.038, -6.005, -1.775], [-1.519, -12.133, -1.775], [0.0, -6.005, -1.775], [-4.557, -1.787, -1.445], [-3.038, -7.915, -1.445], [-1.519, -1.787, -1.445], [0.0, -7.915, -1.445], [-4.557, -8.908, -1.156], [-3.038, -2.78, -1.156], [-1.519, -8.908, -1.156], [0.0, -2.78, -1.156], [-4.557, -5.652, -0.616], [-3.038, -11.78, -0.616], [-1.519, -5.652, -0.616], [0.0, -11.78, -0.616], [-4.557, -9.376, 0.616], [-3.038, -3.248, 0.616], [-1.519, -9.376, 0.616], [0.0, -3.248, 0.616], [-4.557, -6.119, 1.156], [-3.038, -12.247, 1.156], [-1.519, -6.119, 1.156], [0.0, -12.247, 1.156], [-4.557, -0.985, 1.445], [-3.038, -7.113, 1.445], [-1.519, -0.985, 1.445], [0.0, -7.113, 1.445], [-4.557, -2.894, 1.775], [-3.038, -9.022, 1.775], [-1.519, -2.894, 1.775], [0.0, -9.022, 1.775], [-4.557, -4.785, 2.462], [-3.038, -10.913, 2.462], [-1.519, -4.785, 2.462], [0.0, -10.913, 2.462], [-4.557, -8.857, 3.178], [-3.038, -2.729, 3.178], [-1.519, -8.857, 3.178], [0.0, -2.729, 3.178], [-4.557, -10.747, 3.866], [-3.038, -4.619, 3.866], [-1.519, -10.747, 3.866], [0.0, -4.619, 3.866], [-4.557, -0.401, 4.196], [-3.038, -6.529, 4.196], [-1.519, -0.401, 4.196], [0.0, -6.529, 4.196], [-4.557, -7.522, 4.484], [-3.038, -1.394, 4.484], [-1.519, -7.522, 4.484], [0.0, -1.394, 4.484], [-4.552, -4.251, 5.031], [-3.044, -10.395, 5.036], [-1.512, -4.263, 5.041], [0.0, -10.39, 5.052], [-4.56, -7.908, 6.321], [-3.043, -1.903, 6.234], [-1.482, -7.975, 6.264], [-0.015, -1.912, 6.224], [-4.528, -4.761, 6.779], [-1.475, -4.765, 6.795], [-3.074, -10.827, 6.814], [-0.028, -10.798, 6.839], [-3.01, -5.689, 7.157], [-6.031, -5.698, 7.186], [-1.543, -11.806, 7.165], [-4.591, -11.818, 7.174], [-4.567, -1.484, 7.322], [-1.516, -1.47, 7.342], [-2.967, -7.607, 7.431], [0.001, -7.64, 7.518], [-3.105, -9.477, 8.051], [-4.543, -3.429, 8.13], [-1.494, -3.437, 8.153], [-0.06, -9.534, 8.203], [-6.036, -1.368, 8.666], [-3.002, -1.311, 8.674], [-1.464, -7.265, 8.769], [-4.428, -7.372, 9.049], [-3.073, -3.168, 9.378], [-0.013, -3.235, 9.44], [-3.887, -9.12, 9.687], [-0.754, -9.863, 9.939], [-3.022, -4.912, 10.131], [-1.538, -6.076, 10.134], [-6.073, -5.017, 10.166], [-5.328, -0.592, 10.205], [-2.32, -0.568, 10.278], [-0.811, -11.773, 10.381], [-4.494, -6.082, 10.456], [-1.784, -2.381, 10.648], [-4.808, -2.403, 10.658], [-2.302, -9.212, 10.684], [-3.847, -11.894, 10.694], [-5.244, -9.532, 10.835], [-2.263, -7.675, 11.881], [-2.264, -3.245, 12.316], [-4.586, -10.755, 12.304], [-4.581, -2.371, 12.696], [-4.429, -6.689, 12.774], [-0.691, -6.531, 13.156], [-0.586, -10.667, 13.518], [-3.755, -4.508, 13.627], [-3.824, -0.327, 13.738], [-0.611, -2.32, 13.726], [-3.698, -8.772, 13.673], [-1.581, -0.299, 14.431], [-1.415, -4.57, 14.314], [-1.38, -8.593, 14.266], [-5.472, -11.63, 15.357], [-5.388, -3.531, 15.305], [-5.339, -7.65, 15.145], [-3.232, -8.638, 16.078], [-3.371, -0.421, 16.171], [-3.267, -4.529, 16.076], [-0.952, -8.646, 16.718], [-1.083, -0.493, 16.888], [-1.005, -4.616, 16.773], [-4.043, -10.591, 17.139], [-4.05, -2.477, 17.086], [-4.017, -6.56, 17.022], [-0.267, -10.659, 17.755], [-0.267, -2.537, 17.744], [-0.217, -6.616, 17.707], [-2.395, -11.69, 18.665], [-2.388, -3.535, 18.614], [-2.35, -7.607, 18.56], [-4.508, -10.683, 19.547], [-4.51, -2.513, 19.519], [-4.477, -6.609, 19.454], [-0.712, -10.622, 20.183], [-0.729, -2.452, 20.158], [-0.689, -6.54, 20.124], [-3.719, -8.652, 20.426], [-3.758, -0.493, 20.478], [-3.755, -4.6, 20.432], [-1.436, -8.582, 21.084], [-1.465, -0.434, 21.134], [-1.477, -4.534, 21.082], [-5.416, -11.645, 22.033], [-5.431, -3.521, 21.945], [-5.377, -7.601, 21.963], [-3.25, -8.624, 22.843], [-3.299, -0.376, 22.9], [-3.324, -4.541, 22.877], [-0.959, -8.66, 23.499], [-1.008, -0.454, 23.553], [-1.02, -4.568, 23.489], [-4.029, -10.568, 23.892], [-4.147, -2.423, 23.727], [-4.032, -6.601, 23.851], [-0.215, -10.648, 24.562], [-0.325, -2.498, 24.506], [-0.23, -6.568, 24.452], [-2.358, -11.66, 25.35], [-2.477, -3.46, 25.228], [-2.334, -7.569, 25.307]]}, "structure_relaxed_in_r2scan": {"lattice_angstrom": [[-6.077, 0.0, 0.0], [0.0, -12.256, 0.0], [2.416, 6.084, 40.633]], "species": ["Cu", "Cu", "Cu", "Se", "Se", "Se", "Se", "Se", "Cu", "Se", "Cu", "Cu", "Cu", "Cu", "O", "O", "O", "O", "O", "O", "Ga", "Ga", "Ga", "Ga", "O", "O", "Ga", "Ga", "Ga", "Ga", "O", "O", "O", "O", "O", "O", "O", "O", "Ga", "Ga", "Ga", "Ga", "O", "O", "O", "O", "Ga", "Ga", "Ga", "Ga", "O", "O", "O", "O", "O", "O", "O", "O", "Ga", "Ga", "Ga", "Ga", "O", "O", "O", "O", "Ga", "Ga", "Ga", "Ga", "O", "O", "O", "O", "O", "O", "O", "O", "Ga", "Ga", "Ga", "Ga", "O", "O", "O", "O", "Ga", "Ga", "Ga", "Ga", "O", "O", "O", "O", "O", "O", "O", "O", "Ga", "Ga", "Ga", "Ga", "O", "O", "O", "O", "Ga", "Ga", "Ga", "Ga", "O", "O", "O", "O", "O", "O", "O", "O", "Ga", "Ga", "Ga", "Ga", "O", "O", "O", "O", "Ga", "Ga", "Ga", "Ga", "O", "O", "O", "O", "O", "O", "O", "O", "Ga", "Ga", "Ga", "Ga", "O", "O", "O", "O", "Ga", "Ga", "Ga", "Ga", "O", "O", "O", "O", "O", "O", "O", "O", "Ga", "Ga", "Ga", "Ga", "O", "Ga", "O", "Ga", "Ga", "O", "Ga", "O", "O", "O", "O", "O", "Cu", "Cu", "Cu", "Cu", "Cu", "Se", "Se", "Se", "Se", "Se", "Se", "Cu", "Cu", "Cu", "Cu", "Cu", "Cu", "Cu", "Cu", "Cu", "Se", "Se", "Se", "Se", "Se", "Se", "Cu", "Cu", "Cu", "Cu", "Cu", "Cu", "Cu", "Cu", "Cu", "Se", "Se", "Se", "Se", "Se", "Se", "Cu", "Cu", "Cu", "Cu", "Cu", "Cu", "Cu", "Cu", "Cu", "Se", "Se", "Se", "Se", "Se", "Se", "Cu", "Cu", "Cu", "Cu", "Cu", "Cu"], "cartesian_positions_angstrom": [[-0.85, -0.709, -14.283], [-0.862, -8.583, -14.33], [-0.761, -4.514, -14.195], [-3.215, -0.3, -13.759], [-3.059, -4.515, -13.714], [-0.077, -10.784, -13.707], [-3.16, -8.724, -13.624], [-5.945, -6.618, -13.535], [-3.703, -2.419, -12.817], [-0.027, -2.567, -12.888], [-3.72, -6.566, -12.708], [-4.299, -10.642, -12.296], [-1.774, -10.244, -12.213], [-1.754, -1.234, -11.892], [-5.261, -9.082, -10.839], [-1.424, -11.867, -10.73], [-3.272, -6.362, -10.653], [-2.191, -9.111, -10.656], [-4.404, -11.768, -10.65], [-0.2, -6.3, -10.527], [-3.122, -2.751, -10.431], [-0.646, -8.132, -10.331], [-3.744, -8.206, -10.321], [-0.137, -2.868, -10.312], [-4.654, -3.824, -10.041], [-1.652, -3.868, -9.998], [-5.956, -11.928, -9.612], [-2.935, -11.946, -9.539], [-4.713, -5.67, -9.498], [-1.668, -5.686, -9.484], [-6.083, -1.499, -8.985], [-3.045, -1.496, -8.868], [-4.5, -7.565, -8.697], [-1.475, -7.549, -8.68], [-1.509, -11.642, -8.162], [-3.063, -5.47, -8.118], [-4.592, -11.664, -8.107], [-6.063, -5.463, -8.06], [-4.53, -1.282, -7.438], [-1.519, -1.291, -7.454], [-3.041, -7.396, -7.381], [-6.082, -7.371, -7.372], [-3.049, -9.352, -7.181], [-0.01, -9.333, -7.176], [-1.501, -3.173, -7.132], [-4.541, -3.163, -7.126], [-1.526, -10.309, -6.832], [-4.574, -10.31, -6.82], [-3.023, -4.151, -6.818], [-6.056, -4.139, -6.785], [-4.563, -7.027, -6.226], [-3.022, -0.919, -6.27], [-1.537, -7.014, -6.222], [0.001, -0.958, -6.298], [-4.56, -10.758, -5.034], [-3.037, -4.606, -5.038], [-1.518, -10.756, -5.043], [0.002, -4.613, -5.019], [-4.557, -7.505, -4.484], [-3.038, -1.377, -4.484], [-1.519, -7.505, -4.484], [0.0, -1.377, -4.484], [-4.557, -2.371, -4.196], [-3.038, -8.498, -4.196], [-1.519, -2.371, -4.196], [0.0, -8.498, -4.196], [-4.557, -4.28, -3.866], [-3.038, -10.408, -3.866], [-1.519, -4.28, -3.866], [0.0, -10.408, -3.866], [-4.557, -6.171, -3.178], [-3.038, -0.043, -3.178], [-1.519, -6.171, -3.178], [0.0, -0.043, -3.178], [-4.557, -10.242, -2.462], [-3.038, -4.115, -2.462], [-1.519, -10.242, -2.462], [0.0, -4.115, -2.462], [-4.557, -12.133, -1.775], [-3.038, -6.005, -1.775], [-1.519, -12.133, -1.775], [0.0, -6.005, -1.775], [-4.557, -1.787, -1.445], [-3.038, -7.915, -1.445], [-1.519, -1.787, -1.445], [0.0, -7.915, -1.445], [-4.557, -8.908, -1.156], [-3.038, -2.78, -1.156], [-1.519, -8.908, -1.156], [0.0, -2.78, -1.156], [-4.557, -5.652, -0.616], [-3.038, -11.78, -0.616], [-1.519, -5.652, -0.616], [0.0, -11.78, -0.616], [-4.557, -9.376, 0.616], [-3.038, -3.248, 0.616], [-1.519, -9.376, 0.616], [0.0, -3.248, 0.616], [-4.557, -6.119, 1.156], [-3.038, -12.247, 1.156], [-1.519, -6.119, 1.156], [0.0, -12.247, 1.156], [-4.557, -0.985, 1.445], [-3.038, -7.113, 1.445], [-1.519, -0.985, 1.445], [0.0, -7.113, 1.445], [-4.557, -2.894, 1.775], [-3.038, -9.022, 1.775], [-1.519, -2.894, 1.775], [0.0, -9.022, 1.775], [-4.557, -4.785, 2.462], [-3.038, -10.913, 2.462], [-1.519, -4.785, 2.462], [0.0, -10.913, 2.462], [-4.557, -8.857, 3.178], [-3.038, -2.729, 3.178], [-1.519, -8.857, 3.178], [0.0, -2.729, 3.178], [-4.557, -10.747, 3.866], [-3.038, -4.619, 3.866], [-1.519, -10.747, 3.866], [0.0, -4.619, 3.866], [-4.557, -0.401, 4.196], [-3.038, -6.529, 4.196], [-1.519, -0.401, 4.196], [0.0, -6.529, 4.196], [-4.557, -7.522, 4.484], [-3.038, -1.394, 4.484], [-1.519, -7.522, 4.484], [0.0, -1.394, 4.484], [-4.553, -4.263, 5.02], [-3.044, -10.411, 5.028], [-1.512, -4.278, 5.032], [-0.001, -10.404, 5.038], [-4.564, -7.919, 6.306], [-3.041, -1.909, 6.222], [-1.486, -7.984, 6.256], [-0.014, -1.914, 6.215], [-4.53, -4.759, 6.782], [-1.478, -4.771, 6.8], [-3.077, -10.836, 6.818], [-0.034, -10.806, 6.838], [-3.014, -5.699, 7.115], [-6.031, -5.71, 7.147], [-1.546, -11.823, 7.137], [-4.596, -11.83, 7.146], [-4.563, -1.497, 7.327], [-1.515, -1.485, 7.351], [-2.97, -7.617, 7.437], [0.004, -7.65, 7.532], [-3.113, -9.491, 8.051], [-4.551, -3.426, 8.114], [-1.5, -3.437, 8.139], [-0.081, -9.548, 8.192], [-6.034, -1.369, 8.654], [-3.006, -1.314, 8.664], [-1.472, -7.246, 8.75], [-4.433, -7.378, 8.995], [-3.094, -3.166, 9.396], [-0.029, -3.243, 9.442], [-3.893, -9.117, 9.692], [-0.76, -9.873, 9.945], [-3.038, -4.916, 10.088], [-1.554, -6.082, 10.156], [-6.08, -5.03, 10.126], [-5.35, -0.592, 10.213], [-2.344, -0.576, 10.285], [-0.834, -11.781, 10.36], [-4.495, -6.094, 10.447], [-1.79, -2.386, 10.648], [-4.802, -2.409, 10.622], [-2.306, -9.215, 10.674], [-3.868, -11.891, 10.664], [-5.256, -9.524, 10.818], [-2.243, -7.672, 11.901], [-2.239, -3.212, 12.372], [-4.55, -10.755, 12.331], [-4.536, -2.384, 12.672], [-4.4, -6.669, 12.765], [-0.65, -6.544, 13.194], [-0.544, -10.667, 13.529], [-3.716, -4.498, 13.689], [-3.773, -0.358, 13.732], [-0.535, -2.375, 13.736], [-3.695, -8.767, 13.661], [-1.525, -0.342, 14.392], [-1.395, -4.607, 14.379], [-1.395, -8.598, 14.255], [-5.467, -11.68, 15.349], [-5.389, -3.58, 15.372], [-5.351, -7.661, 15.13], [-3.262, -8.655, 16.066], [-3.359, -0.468, 16.141], [-3.278, -4.541, 16.138], [-0.981, -8.627, 16.709], [-1.089, -0.506, 16.883], [-1.022, -4.625, 16.821], [-4.047, -10.624, 17.111], [-4.078, -2.48, 17.147], [-4.052, -6.592, 17.053], [-0.276, -10.649, 17.721], [-0.295, -2.533, 17.79], [-0.24, -6.625, 17.765], [-2.389, -11.656, 18.657], [-2.403, -3.526, 18.658], [-2.353, -7.574, 18.611], [-4.507, -10.693, 19.51], [-4.519, -2.528, 19.577], [-4.474, -6.617, 19.489], [-0.695, -10.632, 20.166], [-0.735, -2.459, 20.197], [-0.674, -6.537, 20.175], [-3.716, -8.677, 20.442], [-3.76, -0.481, 20.504], [-3.743, -4.616, 20.495], [-1.437, -8.605, 21.096], [-1.472, -0.424, 21.15], [-1.47, -4.534, 21.146], [-5.425, -11.691, 22.056], [-5.425, -3.548, 21.992], [-5.387, -7.658, 21.992], [-3.274, -8.633, 22.851], [-3.316, -0.392, 22.924], [-3.322, -4.554, 22.935], [-0.995, -8.665, 23.514], [-1.03, -0.482, 23.574], [-1.007, -4.573, 23.549], [-4.04, -10.58, 23.922], [-4.137, -2.432, 23.779], [-4.036, -6.621, 23.889], [-0.229, -10.666, 24.544], [-0.306, -2.5, 24.585], [-0.224, -6.589, 24.494], [-2.349, -11.661, 25.373], [-2.461, -3.478, 25.278], [-2.326, -7.547, 25.34]]}}], "notes_on_the_results": {"notes": ["the search could add or remove atoms at the chemical potentials given, as if from a reservoir, and the interface energy includes what that gained; had the two crystals been their only source, with pure elements left over, the same cells would give 1.58 J/m², or less if those elements reacted in turn", "the valence edge is the highest level on the k-mesh, without spin–orbit coupling, so the gap and the hole barrier may be a little over this method's converged values"]}, "run_times": ["structure search with the learned potential PET-MAD, 6 runs (159 to 236 atoms): 566 to 1,160 s each on 16 vCPUs (AMD EPYC, Intel Xeon).", "r²SCAN relaxation, 3 runs (172 to 236 atoms): 546 to 1,060 s each on 16 vCPUs (Intel Xeon).", "r²SCAN single point (172 atoms): 1,657 s on 16 vCPUs (Intel Xeon).", "r²SCAN single point, 2 runs (214 to 236 atoms): 230 to 438 s each on 16 vCPUs (Intel Xeon)."]}